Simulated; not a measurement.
{"molecule": "SiH2(NMe3)", "what": "The cross section and rate for the ionisation of dihydrido(trimethylamine)silicon by electrons, with its polarisability, in the gas", "formula": "C3H11NSi", "ligands": {"NMe3": "trimethylamine"}, "about": "Each species is calculated as one molecule in vacuum, in its lowest form found. Molecules are chosen to fill series, and some have never been made.", "series": ["The ions of MH2(NMe3), in the gas", "The ions of SiH2L (L neutral), in the gas"], "method": {"structure": "The lowest form found of the neutral, a singlet, from starts that the learned potential OrbMol-v2 proposed. It was relaxed in ωB97X-D3(BJ), in PySCF.", "cross_section": "The binary-encounter-Bethe (BEB) model of Kim and Rudd (Phys. Rev. A 50, 3954), a formula with no fitted constant, on the binding and kinetic energies of Hartree–Fock orbitals from PySCF 2.15.1. Those are in def2-TZVP. The level with the largest share (96%) of the orbital that ωB97X-D3(BJ)'s ion lacks is moved to ωB97M-V's vertical ionisation energy, as is any that lies above that, and the others keep Hartree–Fock's energies, which are often too deep. The rates depend strongly on those levels, so they're rougher than the peak. It's the total over all the ions that a collision gives, but leaves out excitation followed by autoionisation. Orbitals of like energies are listed together. Atoms beyond Ne have that basis uncontracted, and SBKJC core potentials, after Huo and Kim (Chem. Phys. Lett. 319, 576). Ionisation from those cores is left out.", "on_G₀W₀'s_levels": "The same sum, on ωB97X-D3(BJ)'s orbitals in that basis, with their binding energies from PySCF's G₀W₀ (density-fitted, by analytic continuation), and with no level moved. Each estimates a band of the photoelectron spectrum, without spin–orbit coupling, though beyond about 20 eV a real band often breaks up into satellites. Levels that DFT puts deeper than 40 eV only keep DFT's energies, and are marked so. A level's make-up is Löwdin's, in the free atoms' orbitals.", "dipole_and_polarisability": "ωB97M-V without its VV10 term, in PySCF, with all electrons in x2c-TZVPPall and diffuse functions. The polarisability is the electronic part alone, from the dipole in small static fields."}, "checks_against_measurements": ["On 13 measured peak cross sections of main-group molecules (etchants, CO2 and halides of Si, Ga, Ge and Sn), BEB on Hartree–Fock's levels is off by a mean of 1.54 Å² (20.6%), and it misses the limits that were set beforehand (20% in values, 50% in their differences, and 85% of those with the right sign). Its mean signed error is -9.8%, and its largest is 3.71 Å². Its differences between related molecules are 38% off, and 10 of the 11 that are clearly not zero have the right sign. On those 13, BEB on G₀W₀'s levels is off by 22.7%, and misses the limits too. On 7 more (alcohols, oxides of nitrogen and C2H2), which are too few to judge, the two are off by 12.5% and 20.6%, or 16.1% and 19.5% with a rough value for SiMe4.", "The rates, and the cross sections away from the peak, aren't checked.", "On 240 measured photoelectron bands up to 20 eV, of 50 small closed-shell molecules with no metal (matched in order), G₀W₀ is off by a mean of 0.24 eV (1.6%) and at most 1.0 eV, which passes the limit of 3% that was set beforehand. On 58 measured first bands of closed shells, many with heavy atoms, G₀W₀ is off by a mean of 0.15 eV (1.3%) and at most 0.5 eV, which passes the limit of 3% that was set beforehand. Radicals' aren't checked.", "On 16 measured polarisabilities (of hydrides, halides, three metallocenes and OsO4), ωB97M-V is off by a mean of 0.31 Å³ (3.6%), which passes the limit of 6% that was set beforehand, as do its trends. It had no case like this one, so this counts as unchecked."], "vertical_ionisation_energy_eV": {"ωB97M-V": 7.24, "PBE0-D3(BJ)": 7.07, "r²SCAN-D4": 7.01, "B2GP-PLYP-D3(BJ)": 7.09, "CCSD(T)": 7.23}, "Hartree–Fock_orbitals_[binding_eV,kinetic_eV,electrons]": [[7.2, 12.4, 2, "moved to the ionisation energy"], [11.2, 15.2, 2], [12.4, 35.9, 2], [14.7, 35.3, 4], [15.0, 29.7, 2], [16.0, 26.8, 4], [16.2, 18.8, 2], [18.3, 31.2, 4], [19.9, 23.9, 2], [23.4, 37.5, 2], [26.9, 36.9, 4], [35.0, 46.4, 2], [306.9, 435.9, 6], [425.5, 602.0, 2]], "BEB_cross_section_Å²": {"8 eV": 0.365, "10 eV": 1.31, "12 eV": 2.2, "15 eV": 3.67, "20 eV": 6.73, "30 eV": 11.2, "50 eV": 14.6, "70 eV": 15.0, "100 eV": 14.3, "200 eV": 11.0, "500 eV": 6.32, "1000 eV": 3.8}, "its_peak": {"eV": 66, "Å²": 15.1}, "BEB_rate_coefficient_for_Maxwellian_electrons_m³_per_s": {"kT = 2 eV": {"value": 1.4e-15, "with_the_methods'_highest_and_lowest_ionisation_energies": [1.4e-15, 1.6e-15]}, "kT = 3 eV": {"value": 6.7e-15, "with_the_methods'_highest_and_lowest_ionisation_energies": [6.7e-15, 7.4e-15]}, "kT = 5 eV": {"value": 3e-14, "with_the_methods'_highest_and_lowest_ionisation_energies": [3e-14, 3.2e-14]}, "kT = 10 eV": {"value": 1.2e-13, "with_the_methods'_highest_and_lowest_ionisation_energies": [1.2e-13, 1.3e-13]}}, "on_G₀W₀'s_levels": {"G₀W₀_levels_[binding_eV,kinetic_eV,electrons,make-up]": [[7.3, 13.1, 2, "65% Si 3p, 23% Si 3s"], [10.6, 15.3, 2, "61% H 1s, 35% Si 3p"], [11.4, 36.7, 2, "43% N 2p, 29% H 1s"], [13.9, 35.3, 4, "52% C 2p, 30% H 1s"], [14.2, 30.8, 2, "57% C 2p, 39% H 1s"], [15.0, 18.7, 2, "42% H 1s, 27% Si 3s"], [15.1, 27.7, 4, "56% C 2p, 35% H 1s"], [17.0, 32.3, 4, "48% C 2p, 23% H 1s"], [18.1, 23.7, 2, "32% C 2p, 28% N 2p"], [21.0, 38.2, 2, "34% H 1s, 24% C 2s"], [23.9, 38.0, 4, "46% C 2s, 29% H 1s"], [30.0, 47.1, 2, "45% N 2s, 24% C 2s"], [280.9, 435.5, 6, "99% C 1s", "DFT's"], [394.4, 601.5, 2, "100% N 1s", "DFT's"]], "BEB_cross_section_Å²": {"8 eV": 0.315, "10 eV": 1.22, "12 eV": 2.25, "15 eV": 3.96, "20 eV": 7.58, "30 eV": 12.6, "50 eV": 16.1, "70 eV": 16.5, "100 eV": 15.6, "200 eV": 11.9, "500 eV": 6.82, "1000 eV": 4.09}, "its_peak": {"eV": 65, "Å²": 16.5}, "BEB_rate_coefficient_for_Maxwellian_electrons_m³_per_s": {"kT = 2 eV": 1.3e-15, "kT = 3 eV": 6.9e-15, "kT = 5 eV": 3.2e-14, "kT = 10 eV": 1.4e-13}, "agreement": "Its first level, at 7.32 eV, is 1% above ωB97M-V's vertical ionisation energy. Its peak is 10% above that on Hartree–Fock's levels, and its rate at kT = 3 eV is 4% above theirs."}, "in_ωB97M-V": {"dipole_moment_D": 5.19, "mean_polarisability_Å³": 12.9}, "atoms_in_ωB97X-D3(BJ)_Å": "Si 0.000 0.000 0.000; H 0.950 0.852 -0.839; H -0.606 -0.723 -1.201; C -1.001 2.545 0.722; N -1.413 1.432 -0.156; C -1.589 1.923 -1.538; C -2.679 0.848 0.333; H -1.764 3.341 0.721; H -0.045 2.948 0.361; H -0.860 2.163 1.742; H -2.370 2.703 -1.573; H -1.872 1.081 -2.182; H -0.636 2.331 -1.895; H -2.528 0.475 1.355; H -3.482 1.603 0.322; H -2.954 0.004 -0.314", "run_times": ["ωB97X-D3(BJ) relaxations of a neutral species, with its vibrations, and its single points in four functionals and with spin–orbit coupling, and its ions at that structure, its Hartree–Fock orbitals and its dipole in small fields, in PySCF (16 atoms): 414 s on 4 vCPUs (AMD EPYC).", "ωB97X-D3(BJ) single points of a neutral and its cation, with the neutral's Hartree–Fock orbitals and G0W0 levels, in PySCF (16 atoms): 80 s on 4 vCPUs (AMD EPYC)."]}